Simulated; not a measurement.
{"formula": "CsCrSnS4", "space_group": "Pm", "property": "band gap", "method": {"name": "HSE06, without phonons or spin–orbit coupling, but for the values that name the coupling", "program": "dft", "known_error": "In our tests on 44 magnetic insulators of 3d metals, HSE06 missed the measured gap, mostly an edge of absorption, by 0.7 eV on average, and was usually too wide."}, "notes": ["Whether the gap is direct is judged in the zone of the magnetic cell, which is twice as large as the crystal's primitive cell and folds its bands.", "HSE06 can open a false gap in a magnetic chalcogenide, pnictide or intermetallic compound of V, Cr, Fe, Co or Ni that is really a metal, or make a real gap far too wide: in one of our tests three times the measured one.", "That is with the moments along c, and is only an estimate, since a magnet's band edges may be other states in the two methods.", "The remaining notes are on the crystal's structure and ground state.", "r²SCAN+rVV10 can choose the wrong magnetic order, or give one to a crystal that really has none."], "values": {"band_gap_eV": 1.99, "gap_type": "indirect", "least_direct_gap_eV": 2.38, "band_gap_with_spin_orbit_eV": 1.99}, "structure": {"cell": {"a": 6.187, "b": 3.676, "c": 8.484, "beta": 104.72}, "sites": [["Cs", "1a", 0, 0, 0], ["Cr", "1a", 0.1292, 0, 0.5045], ["Sn", "1b", 0.6297, 0.5, 0.5033], ["S", "1a", 0.5097, 0, 0.6763], ["S", "1a", 0.7479, 0, 0.331], ["S", "1b", 0.0345, 0.5, 0.6648], ["S", "1b", 0.226, 0.5, 0.344]], "relaxed_in": "r²SCAN+rVV10", "starting_structure": "a calculated one, made by putting other elements into a structure from the Materials Project or the Crystallography Open Database and relaxing it with the learned potential PET-OMat"}, "ground_state": {"method": "r²SCAN+rVV10", "program": "dft", "energy_above_hull_meV_per_atom": 0, "band_gap_eV": 1.44, "band_gap_with_spin_orbit_eV": 1.44, "magnetic_order": "antiferromagnetic"}, "notes_on_the_results": {"notes": ["Spin–orbit coupling doesn't change the gap in r²SCAN+rVV10 on this structure, and so is taken not to change HSE06's."]}, "run_times": {"this_property": ["HSE06 single point with band energies (14 atoms, 18 k-points, bands at 6 k-points, spin-polarised): 51 s on 16 vCPUs (Intel Xeon)."]}}